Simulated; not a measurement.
{"formula": "Mn(SO4)2", "space_group": "P-1", "property": "Bader charges", "method": {"name": "r²SCAN+U+rVV10 (U = 1.7 eV on Mn), with Bader's analysis of the density", "program": "our DFT code", "known_error": "In our tests on over 100 crystals, our DFT code's and VASP's mean charges of an element differed by 0.01 e in the median, and by about 0.3 e at most, in perchlorates, where our DFT code's match a calculation with all the electrons."}, "notes": ["Sites are numbered by element in the order of the structure's list, and are given only where an element's atoms differ by 0.05 e or more.", "A Bader charge is not an oxidation state: in a salt it's usually smaller, and in an alloy it also counts how the atoms share the space.", "Our own script averages the atoms' charges, and gives any maximum of the density on a bond between two like atoms of a non-metal or metalloid to those atoms.", "The remaining notes are on the crystal's structure and ground state.", "In our tests on oxides, the gap in r²SCAN with a U missed measured ones by 0.5 eV on average, and was about as often too wide as too narrow.", "r²SCAN+U+rVV10 can choose the wrong magnetic order, or give one to a crystal that really has none."], "caution": "The crystal's structure or ground state is in some doubt; see the notes after the results.", "values": {"mean_charges_e": {"Mn": 2.12, "S": 4.06, "O": -1.28}, "charges_of_unlike_sites_e": {"O1": -1.3, "O2": -1.25, "O3": -1.3, "O4": -1.27}, "mean_basin_volumes_Å3": {"Mn": 6.7, "S": 3.6, "O": 14.2}}, "structure": {"cell": {"a": 4.595, "b": 4.764, "c": 6.584, "alpha": 88.56, "beta": 83.46, "gamma": 63.99}, "sites": [["Mn", "1a", 0, 0, 0], ["S", "2i", 0.3954, 0.3433, 0.7666], ["O", "2i", 0.2334, 0.2355, 0.9416], ["O", "2i", 0.2417, 0.8437, 0.2307], ["O", "2i", 0.3032, 0.3214, 0.5722], ["O", "2i", 0.3252, 0.6722, 0.829]], "relaxed_in": "r²SCAN+U+rVV10 (U = 1.7 eV on Mn)", "starting_structure": "a calculated one from the Alexandria database"}, "ground_state": {"method": "r²SCAN+U+rVV10", "program": "our DFT code", "energy_above_hull_meV_per_atom": 24, "magnetic_order": "antiferromagnetic", "kind_of_order_is_decided_in_this_method": false}, "notes_on_the_results": {"notes": ["The remaining notes are on the crystal's structure and ground state.", "The crystal's relaxation began in space group P-3m1 with 11 atoms in the primitive cell, and didn't keep that symmetry.", "The magnetic order is undecided, since the lowest states are too close to rank with confidence.", "The gap depends on the order: in r²SCAN+U+rVV10, though on other k-points, another state, with a net moment of 3.0 μB per formula unit, has a gap that is about 0.1 eV narrower."]}, "run_times": {"this_property": ["Our DFT code, r²SCAN+U+rVV10 single point with Bader charges (22 atoms, 192 k-points, spin-polarised): 2.0 min on 16 vCPUs (Intel Xeon)."]}}